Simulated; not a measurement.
{"formula": "Y6CrGe2S14", "space_group": "P1", "property": "effective masses", "method": {"name": "r²SCAN without spin–orbit coupling or phonons, as the bare bands' conductivity masses, averaged over each edge's carriers at 300 K", "program": "The DFT code and BoltzTraP2 26.3.1"}, "notes": ["A carrier's mass is the harmonic mean over directions.", "The distance to the next band is the least at one k-point, among the states within 0.1 eV of the edge.", "The moments are held in their order, which a real crystal may have lost at 300 K. Another order, even of nearly the same energy, can halve or double a heavy mass.", "Values are capped at 50 mₑ. A heavier mass is only rough, and the interpolation's noise can make it far too light.", "The remaining notes are on the crystal's structure and ground state.", "r²SCAN can choose the wrong magnetic order, or give one to a crystal that really has none."], "caution": "Some of these results are doubtful; see the notes after them.", "values": {"electron_mass_mₑ": 7.9, "electron_masses_by_direction_mₑ": {"at 23° from a": 4.8, "at 10° from [110]": 7.3, "at 6° from the normal to the ab plane": 31}, "electron_density_of_states_mass_mₑ": 7.4, "effective_density_of_conduction_states_at_300_K_per_cm3": 5.1e+20, "distance_to_the_next_conduction_band_of_its_spin_eV": 0.01, "hole_mass_mₑ": 20, "hole_masses_by_direction_mₑ": {"at 20° from [1−11]": 10, "at 15° from b": 25, "at 26° from the normal to the bc plane": "over 50"}, "hole_density_of_states_mass_mₑ": 7.0, "effective_density_of_valence_states_at_300_K_per_cm3": 4.6e+20, "distance_to_the_next_valence_band_of_its_spin_eV": 1.26}, "structure": {"cell": {"a": 5.9, "b": 9.682, "c": 9.78, "alpha": 60.57, "beta": 89.5, "gamma": 89.98}, "sites": [["Y", "1a", 0, 0, 0], ["Y", "1a", 0.0004, 0.9202, 0.5783], ["Y", "1a", 0.0026, 0.4939, 0.0763], ["Y", "1a", 0.5039, 0.362, 0.8505], ["Y", "1a", 0.5087, 0.2763, 0.4364], ["Y", "1a", 0.5094, 0.779, 0.3577], ["Cr", "1a", 0.3128, 0.1412, 0.2108], ["Ge", "1a", 0.4225, 0.8067, 0.8828], ["Ge", "1a", 0.9317, 0.47, 0.5489], ["S", "1a", 0.0657, 0.2926, 0.9568], ["S", "1a", 0.0815, 0.2363, 0.3593], ["S", "1a", 0.0822, 0.8984, 0.3154], ["S", "1a", 0.2633, 0.7144, 0.1184], ["S", "1a", 0.2648, 0.0436, 0.7412], ["S", "1a", 0.265, 0.6601, 0.7917], ["S", "1a", 0.3034, 0.4736, 0.5462], ["S", "1a", 0.5479, 0.3837, 0.118], ["S", "1a", 0.5502, 0.0424, 0.0682], ["S", "1a", 0.5648, 0.983, 0.476], ["S", "1a", 0.7718, 0.233, 0.6918], ["S", "1a", 0.7723, 0.6196, 0.6365], ["S", "1a", 0.7761, 0.5615, 0.3134], ["S", "1a", 0.795, 0.8029, 0.8873]], "relaxed_in": "r²SCAN", "starting_structure": "a calculated one from the Alexandria database"}, "ground_state": {"method": "r²SCAN", "program": "dft", "energy_above_hull_meV_per_atom": 16, "magnetic_order": "antiferromagnetic"}, "notes_on_the_results": {"notes": ["Holes: 10.3 mₑ at 20° from [1−11], 24.9 at 15° from b and 70 at 26° from the normal to the bc plane, with a harmonic mean of 19.8. Their density-of-states mass, with all bands and valleys, is 6.97 mₑ. At the edge's own wavevector, the next band of its spin lies 1.39 eV lower. Among the states within 0.1 eV of the edge, that vertical distance falls to about 1.26 eV.", "The gap of these bands, 0.62 eV, is well under HSE06's, 1.72, but HSE06 can overstate the gaps of such compounds, so either may be the nearer.", "The magnetic cell is twice as large as the crystal's primitive cell. That folds the bands, so the next band can be the same one, brought from another wavevector.", "The remaining notes are on the crystal's structure and ground state.", "The crystal's relaxation began in space group P3 with 23 atoms in the primitive cell, and didn't keep that symmetry.", "Without a U, the gap in r²SCAN of a compound with moments on an open d shell can be several times too narrow."], "on_the_method": {"known_error": "We have no test on magnets or on bands as narrow as its electrons' and holes', whose masses depend strongly on the functional, and whose real carriers often hop as small polarons."}}, "run_times": {"this_property": ["r²SCAN single point with band energies, 6 runs (46 atoms, 48 k-points, spin-polarised): from 73 s (bands at 1 k-point) to 15 min (bands at 320 k-points) on 16 vCPUs (AMD EPYC), summing to 49 min.", "BoltzTraP2, band interpolation and Boltzmann transport (46 atoms, 10 bands, 534 irreducible k-points): 6 s on 4 vCPUs (AMD EPYC).", "Together these used 13 vCPU-hours."]}}